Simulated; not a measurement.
{"formula": "Sr2AuSi3", "space_group": "Fmmm", "property": "Bader charges", "method": {"name": "r²SCAN, with Bader's analysis of the density", "program": "our DFT code", "known_error": "In our tests on over 100 crystals, our DFT code's and VASP's mean charges of an element differed by 0.01 e in the median, and by about 0.3 e at most, in perchlorates, where our DFT code's match a calculation with all the electrons."}, "notes": ["A Bader charge is not an oxidation state: in a salt it's usually smaller, and in an alloy it also counts how the atoms share the space.", "Our own script averages the atoms' charges, and gives any maximum of the density on a bond between two like atoms of a non-metal or metalloid to those atoms.", "Electrons between the atoms, as in an electride, count as an atom's unless the density has a maximum there.", "The values leave out spin–orbit coupling."], "values": {"mean_charges_e": {"Sr": 1.4, "Au": -1.33, "Si": -0.49}, "mean_basin_volumes_Å3": {"Sr": 19.3, "Au": 30.4, "Si": 24.2}}, "structure": {"cell": {"a": 8.367, "b": 9.34, "c": 14.479}, "sites": [["Sr", "8f", 0.25, 0.25, 0.25], ["Sr", "8h", 0, 0.2482, 0], ["Au", "8i", 0, 0, 0.3337], ["Si", "8i", 0, 0, 0.1634], ["Si", "16n", 0.2456, 0, 0.0816]], "relaxed_in": "r²SCAN", "starting_structure": "a calculated one, made by putting other elements into a structure from the Materials Project or the Crystallography Open Database and relaxing it with the learned potential PET-OMat"}, "ground_state": {"method": "r²SCAN", "program": "our DFT code", "energy_above_hull_meV_per_atom": 0, "magnetic_order": "none"}, "run_times": {"this_property": ["Our DFT code, r²SCAN single point with Bader charges (12 atoms, 360 k-points): 13 s on 16 vCPUs (AMD EPYC)."]}}